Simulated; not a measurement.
{"formula": "AlF3", "space_group": "Cmcm", "property": "point defect", "of": {"defect": "Be on Al's site", "site": ["Al", "4a", 0, 0, 0]}, "method": {"name": "r²SCAN supercell at one k-point, searched from several starting structures in PBEsol, corrected for its size, and set against HSE06's band edges", "program": "VASP 6.6.1, with our DFT code for the band edges and the permittivity, and pydefect 0.10.1 for the correction", "known_error": "Twenty-four acceptors' levels were 0.26 eV from measured ones on average, and mostly too deep, and localised holes were up to 0.8 eV too deep; formation energies were 0.5 eV off for Schottky and Frenkel pairs, nearly all in halides, and a like calculation of neutral oxygen vacancies was 0.8 eV off."}, "notes": ["The remaining notes are on the crystal's structure and ground state.", "A real form can lie above another if it is made at high pressure or temperature. DFT can also misrank two forms, as r²SCAN puts rutile above anatase, and hcp Co above bcc.", "The gap of a halide in r²SCAN is typically 25 to 35% too narrow, by our tests."], "caution": "Some of these results are doubtful; see the notes after them.", "values": {"host_band_gap_eV": 10.26, "stable_charges": [0, -1], "further_charges_may_be_stable": true, "transition_levels": [{"charges": "0/-1", "above_valence_band_eV": 3.81, "below_conduction_band_eV": 6.45, "kind": "hole localised at the defect"}], "formation_energy_with_fermi_level_at_valence_band_top_eV": {"0": 1.46, "-1": 5.27}, "formation_energy_with_fermi_level_in_mid_gap_eV": 0.14, "growth_for_these_energies": {"favours_the_defect": "most", "chemical_potentials_from_elements_at_0_K_eV": {"Be": -8.33, "Al": -12.18}, "in_equilibrium_with": ["F₂ gas at 1000 K and 1 bar", "solid BeF₂ from the Materials Project"]}, "unpaired_electrons": {"0": 1, "-1": 0}, "capture_of_a_carrier": {"charge_before": 0, "captures": "electron", "zero_phonon_line_eV": 6.45, "relaxation_energy_eV": 2.19, "mean_phonon_energy_meV": 64, "huang_rhys_factor": 34.4, "classical_barrier_to_nonradiative_capture_eV": 2.07, "emission_peak_if_radiative_eV": 4.26, "emission_width_at_300_K_eV": 0.96}}, "structure": {"cell": {"a": 6.927, "b": 11.936, "c": 7.083}, "sites": [["Al", "4a", 0, 0, 0], ["Al", "8d", 0.25, 0.25, 0], ["F", "4c", 0, 0.0274, 0.25], ["F", "8f", 0, 0.2861, 0.0355], ["F", "8g", 0.2223, 0.7269, 0.25], ["F", "16h", 0.1841, 0.1051, 0.5313]], "relaxed_in": "r²SCAN", "starting_structure": "a measured one from the Crystallography Open Database"}, "ground_state": {"method": "r²SCAN", "program": "our DFT code", "energy_above_hull_meV_per_atom": 8, "magnetic_order": "none"}, "notes_on_the_results": {"notes": ["Charges from +1 to −1 were calculated, in a supercell of 72 atoms whose images lie 9.9 Å apart. There, at one mean-value k-point, away from Γ, VASP relaxed eight defect structures with PBEsol, and then, with r²SCAN, the best at each charge that the defect held. A relaxation stops, often at its first step in the second functional, once it is predicted to gain under 4 meV more in the first or 8 meV in the second, and that gain is counted. One that runs out of steps may have up to 50 meV left. The size correction (after Kumagai and Oba) uses a static permittivity of 4.1 to 4.3 by axis. Of two sites it is on the one that is lowest at a charge of −1, by 0.04 eV in PBEsol. Its other charges were started only there, and on another site its levels may differ.", "Aligned by the mean electrostatic potential, HSE06's valence-band top lies 1.17 eV below r²SCAN's, and its conduction-band bottom 0.16 eV above r²SCAN's, whose gap is 8.92 eV with the supercell's settings. Unless it is said below, a deep level stays put while those edges move, so its depth changes by that edge's shift.", "At the level (0/−1) the hole is localised on a single F (one with 1 Al and 1 Be neighbours). Its energy is taken from the orbital that it empties, in the distorted cell with that orbital filled, since r²SCAN would spread it out, and moves with the valence-band top from r²SCAN to HSE06. It isn't known whether the defect can turn positive, since no starting structure put a second hole into the first one's distortion.", "At a charge of −1, it has 6 F at 1.74 to 1.78 Å, where Al had 6 F at 1.80 Å. At a charge of 0 the defect has the localised hole. 93% of its orbital is on one F. The F's bond to Al, of 1.75 Å, lengthens by 0.24 Å, and its bond to Be, of 1.77 Å, lengthens by 0.53 Å. The angle between those two bonds closes from 148° to 136°.", "At a charge of 0 the defect can capture an electron from the conduction-band bottom, which frees 6.45 eV. The atoms then move, by 2.9 amu^½ Å in mass-weighted distance, and give 2.19 eV to phonons, so the emission peaks at 4.26 eV. Of that relaxation, 0.64 eV is the correction for the cell's size, mostly for the ions' polarisation beyond it. The motion and its forces are only those within the cell. By the forces that set off that motion, the phonons' mean energy is 64 meV, and so the Huang–Rhys factor is 34. That makes the band 0.88 eV wide at half its height in the cold, and 0.96 eV at 300 K. The two states' parabolas cross 2.1 eV up, which is the classical barrier to capture without light. Any error in HSE06's gap passes into these energies. Stiff modes rule the phonons' mean energy, so the Huang–Rhys factor is a lower bound. In our tests in GaN, this method's emission peaks were 0.15 to 0.9 eV too low.", "These further numbers aren't settled. A state at a charge of +1 isn't counted, since this method can't put a further, loosely held hole on the same footing as the trapped first one. If it is counted, then by r²SCAN's own states, at +1, 0 and −1, without the trapped one, (+1/0) lies 0.95 eV above the valence-band top.", "By this method a hole also traps itself in the perfect crystal, by 1.66 eV, so no more than the rest of its depth binds it to the defect.", "F₂ is taken as no richer than at 1000 K and 1 bar, and all else is at 0 K. With the Fermi level less than 4.99 eV below the conduction-band bottom its energy is below zero, so it would form until it had pushed the Fermi level back.", "Only the nearest neighbours are listed, so longer bonds may be left out. HSE06 often makes so wide a gap too narrow, by a few tenths of an eV or, in the widest, by over 2 eV, so levels may lie further from one edge or both than is given, and one just inside the true gap may be missed. The edges' error also passes into the formation energies of charged states, and of those with a shallow or localised carrier.", "The remaining notes are on the crystal's structure and ground state.", "The crystal lies 8 meV per atom above another structure of this formula, a measured one (COD 1000467) in space group R-3c."]}, "run_times": {"this_property": ["Our DFT code, r²SCAN single point (24 atoms, 36 k-points): 9 s on 4 vCPUs (AMD EPYC).", "Our DFT code, HSE06 single point with band energies (24 atoms, 3×3×3 k-mesh, bands at 1 k-point): 30 s on 16 vCPUs (AMD EPYC).", "Our DFT code, r²SCAN single point with band energies (24 atoms, 84 k-points, bands at 4 k-points): 16 s on 4 vCPUs (AMD EPYC).", "Our DFT code, r²SCAN DFPT Γ-point phonons, permittivity and Born charges with their ground state (24 atoms, 36 k-points, further k-points of its own for the field's response): 34 s on 16 vCPUs (AMD EPYC).", "pydefect, finite-size charge corrections, 15 runs: 2 to 6 s each on 4 vCPUs (AMD EPYC), summing to 56 s.", "Its runs, timed or not, include those on the perfect crystal, and any on an element, but not those behind its hull of competing phases."]}}